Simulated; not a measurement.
{"step": "COOH* → CO* + OH*", "face": "Rh(111)", "about": "Part of a network of reactions for the thermal atomic layer deposition of Rh on itself. The slab was cut from the crystal at rev-vdW-DF2's lattice (a = 3.811 Å), and is 6.6 Å thick, with its lowest 50% of atoms held. In rev-vdW-DF2's tests of this slab with Cl, CO and an adatom, a finer k-mesh than the energies' moved an energy of adsorption by up to 0.01 eV (0.6%), a wider cell (where the site was the same) by 0.04 eV (2.1%), and more held layers by 0.06 eV (3.0%), where the percentages are of those energies' mean size. The clean slab has no moment in rev-vdW-DF2, but r²SCAN+rVV10 has a magnetic state that is 3 meV an atom lower, which isn't used.", "method": "Plane-wave PAW DFT in our DFT code. rev-vdW-DF2 made the structures and vibrations, from starts that learned potentials proposed, and r²SCAN+rVV10, optB88-vdW and RPBE are single points on those structures. optB88-vdW is close kin to rev-vdW-DF2, so their agreement shows little, and RPBE has no dispersion, so it binds large fragments too weakly. A star marks what is adsorbed. Each fragment is alone in its cell on a clean face, where a film that grows is crowded and rough. Energies are electronic, with no zero-point energy unless they say so. The slab is Rh64, with its lowest 32 atoms held, in a cell of 1.01 nm² by 22.5 Å, with a dipole correction. Its k-mesh is 2×2 shifted for structures and 3×3 shifted for energies, which are extrapolated from a Gaussian smearing of 0.2 eV. Each energy had a search for lower electronic states. rev-vdW-DF2's also tested for a magnet, and the other methods have spin only where it found one. Wavenumbers are with the slab held still, so by the reduced mass the stretch of a bond to one of its atoms is too low, by up to about half where that atom is much the lighter. Reactants and products are each at their lowest found, and apart, from runs that aren't among those timed here. Atoms count as bonded within 1.22 times the sum of their covalent radii plus 0.1 Å, and hollows of different stacking aren't told apart.", "search": "The learned potential PET-MAD began 18 scans and 40 guesses with the bonds half made, and refined the lowest, which it also tried at 24 other places. Another learned potential climbed from 32 copies of the lowest tops. DFT tried 2 of the lowest paths, and a lower one may exist. Moves between sites and conformers are taken to be faster than the step. One calculator jumped between all these structures, which is the likely cause of any warning on its trajectory's energy.", "known_errors": ["Against 15 barriers of small molecules on Ru, Rh, Ir and NiAl, derived from measurements (three are those of functionals that match molecular beams, one of them RPBE), the mean absolute error was 0.41 eV (46% of the mean size) in rev-vdW-DF2, 0.50 (55%) in r²SCAN+rVV10, 0.35 (39%) in optB88-vdW and 0.16 (18%) in RPBE. On average rev-vdW-DF2 put the 7 from the gas 0.56 eV (77%) too low, the 5 splittings on the surface 0.29 eV (31%) too low and the 3 recombinations 0.28 eV (22%) too high. In rev-vdW-DF2, 29 differences between them of over 0.2 eV (0.87 on average) were 58% off, and 86% had the right sign. So rev-vdW-DF2 missed our pass mark (0.2 eV and 25%, with differences under 50% off and 85% right in sign). RPBE met it. Trends between faces are barely tested. No measured case had a halogen, a precursor or a large ligand, or was on Mo or a silicide.", "A random 162 steps were searched again on PET-MAD alone, about three times as hard and from another seed. In rev-vdW-DF2 its top was over 0.1 eV lower (about 14% of a typical barrier) in 24, and that much higher in 11. Only 10 of the lower ones were converged saddles that lead to the products, and those were at most 0.5 eV lower.", "As a test of the program alone, VASP made r²SCAN+rVV10 single points on the same structures for 1099 steps of smaller fragments without spin. Its barriers differed from our DFT code's by a mean 0.004 eV (0.6% of their mean size), and by at most 0.03."], "outcome": "The top is a saddle that was converged on DFT's forces, with a negative curvature along its mode. DFT relaxations from its two sides gave the structures before and after it. Those could stop at 0.05 eV/Å, so either may be a shelf and no true minimum.", "top_above_the_reactants_eV": {"rev-vdW-DF2": 0.52, "r²SCAN+rVV10": 0.57, "optB88-vdW": 0.46, "RPBE": 0.48, "range": "0.11 eV, 22% of their mean size (0.11 eV without RPBE)"}, "reaction_energy_eV": {"rev-vdW-DF2": -0.53, "r²SCAN+rVV10": -0.62, "optB88-vdW": -0.51, "RPBE": -0.34, "range": "0.28 eV, 56% of their mean size (0.11 eV without RPBE)", "signs": "agree"}, "rates": {"about": "By transition-state theory, at kT/h over the highest in free energy of the top and the two sides, with no tunnelling, diffusion or count of equivalent paths. Where two fragments meet, a constant is per site, and is to be multiplied by both coverages. The adsorbate's atoms vibrate harmonically on a rigid slab, with imaginary modes and those under 50 cm⁻¹ raised to that, which understates the entropy of what is loosely bound.", "°C": [200, 300, 400], "forward": {"rev-vdW-DF2_zero_point_change_to_the_top_eV": -0.08, "rev-vdW-DF2_prefactor_over_the_top_at_300_°C_per_s": "1.6e+13", "log10_rate_constant_per_s": {"rev-vdW-DF2": [8.4, 9.3, 10.0], "r²SCAN+rVV10": [7.9, 8.9, 9.6], "optB88-vdW": [9.0, 9.8, 10.4], "RPBE": [8.8, 9.6, 10.2], "range": [1.1, 0.9, 0.8], "range_without_RPBE": [1.1, 0.9, 0.8]}}, "backward": {"rev-vdW-DF2_zero_point_change_to_the_top_eV": 0.03, "rev-vdW-DF2_prefactor_over_the_top_at_300_°C_per_s": "1.2e+13", "log10_rate_constant_per_s": {"rev-vdW-DF2": [1.7, 3.7, 5.1], "r²SCAN+rVV10": [0.2, 2.4, 4.0], "optB88-vdW": [2.5, 4.3, 5.6], "RPBE": [4.0, 5.6, 6.7], "range": [3.8, 3.2, 2.7], "range_without_RPBE": [2.3, 1.9, 1.6]}}}, "in_rev-vdW-DF2": {"apart": {"COOH*": "O to 1 Rh; C to 1 Rh", "CO*": "C to 3 Rh", "OH*": "O to 3 Rh"}, "along_the_path": {"before": {"eV_against_the_top_on_the_structures_mesh": -0.09, "parting_C2–O3_Å": 1.42, "bonded": "C to 1 Rh; O to 1 Rh"}, "top": {"eV_against_the_top_on_the_structures_mesh": 0.0, "parting_C2–O3_Å": 1.73, "bonded": "C to 1 Rh; O to 1 Rh"}, "after": {"eV_against_the_top_on_the_structures_mesh": -0.92, "parting_C2–O3_Å": 3.49, "bonded": "C to 1 Rh; O to 2 Rh"}}, "at_the_top": {"bonds_to_the_slab_Å": {"C2–Rh(s)": [1.94], "O3–Rh(s)": [2.1]}, "own_bonds_Å": {"O1–C2": 1.18, "C2–O3": 1.73, "O3–H4": 0.98}, "bader_charge_e": -0.37, "bader_charges_e": {"O1": -1.12, "C2": 1.11, "O3": -0.92, "H4": 0.55}, "work_function_eV": {"clean": 5.43, "with_it": 5.56}, "d_band_centre_of_the_bonded_atoms_when_clean_eV": -1.77, "largest_move_of_a_slab_atom_Å": 0.13, "wavenumbers_cm-1": "291i 45 101 140 289 362 412 533 612 889 1846 3564", "structure_Å": "O1 0.00 0.00 3.09; C2 0.38 0.30 2.02; O3 1.44 1.67 2.08; H4 0.98 2.34 2.63; Rh(s) 0.28 -0.13 0.13; Rh(s) 1.63 2.21 0.06"}}, "run_times": ["a search for a fragment's poses with the learned potential PET-MAD (68 atoms): 197 s on 16 vCPUs (AMD EPYC).", "a search for a step's saddles with the learned potential PET-MAD (68 atoms): 341 s on 16 vCPUs (AMD EPYC).", "rev-vdW-DF2 search for a saddle and its ends in our DFT code, with the learned potential PET-MAD choosing the steps (68 atoms): 418 s on 16 vCPUs (AMD EPYC).", "rev-vdW-DF2 relaxation of a slab in our DFT code (64 atoms): 27 s on 16 vCPUs (AMD EPYC).", "rev-vdW-DF2 single point on a slab in our DFT code, with a search for lower electronic states, 3 runs (64 to 68 atoms): 21 to 277 s each on 16 vCPUs (AMD EPYC).", "r²SCAN+rVV10 single point on a slab in our DFT code, with a search for lower electronic states, 2 runs (64 to 68 atoms): 103 to 124 s each on 16 vCPUs (AMD EPYC).", "optB88-vdW single point on a slab in our DFT code, with a search for lower electronic states, 2 runs (64 to 68 atoms): 42 to 43 s each on 16 vCPUs (AMD EPYC).", "RPBE single point on a slab in our DFT code, with a search for lower electronic states, 2 runs (64 to 68 atoms): 26 to 33 s each on 16 vCPUs (AMD EPYC).", "searches for saddles and their ends with a learned potential, and not DFT (68 atoms): 22 s on one shared H100.", "rev-vdW-DF2 force constants of an adsorbate by finite differences in our DFT code (68 atoms): 263 s on 16 vCPUs (AMD EPYC)."]}